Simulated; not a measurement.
{"formula": "Y2PtGa3", "space_group": "Cm", "property": "plasma frequency and Fermi velocity", "method": {"name": "r²SCAN", "program": "The DFT code and BoltzTraP2 26.3.1", "known_error": "In our tests on 28 metals, its plasma frequencies missed the measured ones by 13% in the median and were mostly too high, most of all in the magnets Fe and FeSn, at 1.7 and 2.6 times the measured."}, "notes": ["BoltzTraP2 interpolated the bands from 3798 irreducible k-points. The sums over the Fermi surface are at 300 K, without spin–orbit coupling. The plasma frequency is Drude's, unscreened. All electrons are taken to have one mean free path λ, which isn't calculated. Correlations that make electrons heavier are left out."], "values": {"plasma_frequency_eV": 3.43, "rms_fermi_velocity_1e5_m_per_s": 4.82, "resistivity_times_mean_free_path_1e-16_ohm_m2": 21.6, "lowest_plasma_frequency_eV": 2.78, "highest_plasma_frequency_eV": 3.87, "resistivity_times_mean_free_path_along_best_axis_1e-16_ohm_m2": 17.2, "resistivity_times_mean_free_path_along_worst_axis_1e-16_ohm_m2": 31.0}, "structure": {"cell": {"a": 10.286, "b": 4.404, "c": 7.124, "beta": 132.44}, "sites": [["Y", "2a", 0, 0, 0], ["Y", "2a", 0.0853, 0, 0.5929], ["Pt", "2a", 0.3737, 0, 0.5856], ["Ga", "2a", 0.3762, 0, 0.1988], ["Ga", "2a", 0.6986, 0, 0.9959], ["Ga", "2a", 0.7069, 0, 0.4049]], "relaxed_in": "r²SCAN", "starting_structure": "a calculated one from the Alexandria database"}, "ground_state": {"method": "r²SCAN", "program": "dft", "energy_above_hull_meV_per_atom": 26, "magnetic_order": "none"}, "notes_on_the_results": {"notes": ["The plasma frequency is 3.87 eV along b, 3.54 at 7° from the normal to the ab plane and 2.78 at 7° from a, with a root mean square of 3.43. On their own k-mesh, these sums have 0.38 states per eV and atom at the Fermi level.", "The resistivity times λ is 17.2 × 10⁻¹⁶ Ω m² along b, 20.4 at 5° from the normal to the ab plane and 31.0 at 5° from a, with a harmonic mean of 21.6."]}, "run_times": {"this_property": ["r²SCAN single point with band energies (6 atoms, 384 k-points, bands at 176 k-points): 37 s on 4 vCPUs (Intel Xeon).", "r²SCAN single point with band energies, 7 runs (6 atoms, 384 k-points): from 13 s (bands at 320 k-points) to 37 s (bands at 1,899 k-points) on 16 vCPUs (AMD EPYC), summing to 2.7 min.", "BoltzTraP2, band interpolation and Boltzmann transport, 3 runs (6 atoms, 4 bands): from 5 s (176 irreducible k-points) to 10 s (1,217 irreducible k-points) on 4 vCPUs (AMD EPYC), summing to 21 s.", "BoltzTraP2, band interpolation and Boltzmann transport (6 atoms, 4 bands, 3,798 irreducible k-points): 37 s on 32 vCPUs (AMD EPYC).", "Together these used 67 vCPU-minutes."]}}